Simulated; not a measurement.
{"formula": "FePS3", "space_group": "C2/m", "property": "the band gap in LAK, TASK, mTASK or HLE17, semilocal stand-ins for a hybrid", "method": {"name": "a meta-GGA made for gaps, starting from the crystal as relaxed in r²SCAN+rVV10", "program": "VASP 6.6.1", "settings": {"functional": "LAK"}, "run_in": "LAK", "in_general": "Each meta-GGA is self-consistent on the ground state's structure and magnetic order, without spin–orbit coupling. Against measured gaps, our mean signed errors for s–p semiconductors and for insulators over 4.5 eV were: TASK +0.1 and −0.5 eV, mTASK +0.4 and +0.5, LAK −0.2 and −2.4, HLE17 −0.3 and −1.7, and r²SCAN −0.6 and −2.5. All were low for oxides with empty d shells, and TASK averaged −0.7 in oxides and fluorides. VASP gives the levels, and our own scripts find the band edges. Any check in GPAW calls Libxc through a wrapper of our own for LAK and HLE17, and makes some of its PAW files afresh."}, "structure": {"cell": {"a": 5.864, "b": 10.304, "c": 6.692, "beta": 107.13}, "sites": [["Fe", "4g", 0, 0.1762, 0], ["P", "4i", 0.4473, 0, 0.8291], ["S", "4i", 0.2381, 0, 0.2394], ["S", "8j", 0.2467, 0.3336, 0.2481]], "relaxed_in": "r²SCAN+rVV10", "starting_structure": "a measured one from the Crystallography Open Database"}, "values": {"band_gap_in_LAK_in_eV": 0.68, "excess_of_the_least_direct_gap_over_the_band_gap_in_LAK_in_eV": 0.01}, "notes_on_the_results": {"notes": ["Band gap in LAK, by VASP, on the structure and in the magnetic order that r²SCAN+rVV10 gave: 0.68 eV, indirect. The least direct gap is 0.70 eV. That is in the zone of the magnetic cell, which is twice as large as the crystal's primitive cell and folds its bands.", "Band gap in r²SCAN+rVV10 itself, by our DFT code in the ground state: 0.59 eV, direct.", "Moments within atomic spheres in LAK: Fe 3.49 μB (r²SCAN+rVV10 has 3.43)."]}, "run_times": {"this_calculation": ["VASP, LAK ground state and band-edge search, including its r²SCAN start (20 atoms, 48 k-points, spin-polarised): 2.0 h on 16 vCPUs (AMD EPYC)."]}}